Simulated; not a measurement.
{"property": "XPS core-level shifts at a defect", "host": "monoclinic HfO₂", "formula": "HfO2", "space_group": "P2_1/c", "defect": "F on a site of O next to Lu on a site of Hf", "symbol": "F_O–Lu_Hf(0)", "charge": 0, "series": ["Core-level shifts of F in monoclinic HfO₂", "Core-level shifts of Lu in monoclinic HfO₂", "Core-level shifts of the host's atoms around a guest on a site of O next to Lu on a site of Hf in monoclinic HfO₂"], "method": "Every value is calculated by DFT, and not measured, in the plane-wave PAW program VASP 6.6.1. The cell has 144 sites, on a lattice from r²SCAN in our DFT code, with one mean-value k-point, a cutoff of 410 eV, a finer grid for the density than usual and the PAW files F, Hf_sv_GW, Lu and O. The start is the lowest state of this charge in an earlier search of many sites, shapes and spins, in r²SCAN and HSE06. Its relaxation is in the meta-GGA r²SCAN, as a closed shell. That state's bonds, charges and core levels are used to choose at most three atoms, within 5.5 Å of the defect. On that structure, r²SCAN, the screened hybrid HSE06 and the GGA PBEsol give each one's binding energy as the difference of two total energies (ΔSCF), without and with a whole core hole. Its electron leaves the cell, the valence electrons relax, and the atoms and the other core electrons are held. The hole has no spin, and there is no spin–orbit coupling. Such an energy holds a constant of the PAW file, so only its shift is given, from a reference in the same supercell. Our own code aligns each cell with the perfect one by its far atoms' core levels, and takes out the potential of a charged defect's images, as Kumagai and Oba's point charges (Phys. Rev. B 89, 195205) in the crystal's calculated static permittivity. Bader charges are from critic2, with the smooth valence density summed in the whole density's basins, so they can differ from all-electron ones. The warm-ups start from neutral atoms' density, which in a charged cell draws a harmless warning from VASP's mixer (BRMIX).", "definitions": "A positive shift is to a higher binding energy. It's that between two peaks of one sample, with one Fermi level, in the limit of few defects. A defect that moves the Fermi level also moves all the peaks together, which isn't counted. A charged defect's own potential is counted, with no screening by free carriers or by a nearby defect of the other sign. The initial-state part is from the Kohn–Sham core level in the ground state, and the screening part is the rest, which is negative where the electrons screen the hole better than at the reference. The final state is the one that an SCF with a closed shell reached, and there are no satellites, widths or intensities. Few atoms lie beside a dilute defect, so a shift doesn't show that its peak could be seen. A small v is a vacancy.", "lab_check": "This method missed its lab check, whose mark was a mean miss of 25%. On 36 shifts of a host's atom with one or two known bonds changed, r²SCAN's mean miss was 0.63 eV, or 56% of the measured shifts' mean size (59% in HSE06 and 52% in PBEsol). Of the 34 that were measured at 0.3 eV or more, it gave 33 the right sign and 1 almost no shift, but it gave the smaller shift of Si–H in silicon the wrong sign. All are lines of O, C, Si, Ge or As, so no metal's line was checked, and none was measured at a lone defect in a bulk crystal. They are of the same bond at a surface, at an interface or in a film, where its strain, screening and charge differ. Our shift was too large in 13 of the 14 where our defect was charged (mostly O–H), and too small in 15 of the 22 where it was neutral. On 6 shifts between two forms of a guest, mostly in heavily doped or implanted samples, r²SCAN's mean miss was 2.55 eV (89%), with every sign right. Most of that miss is from two shifts in SiO₂ between forms of opposite charge, which it made about 2.5 times too large.", "known_error": "In our tests in r²SCAN, a cell about twice as large moved 35 shifts at 16 charged defects by a mean 0.02 eV (1.5% of their mean size) and at most 0.08, and 12 shifts at 6 neutral ones by a mean 0.04 eV (6%) and at most 0.15, at a deep defect in silicon. A cutoff of 600 eV with harder PAW files for the light elements moved 20 shifts by a mean 0.01 eV (0.7%). Like atoms' core levels in the perfect cells differ by up to 0.04 eV, and mostly by under 0.01, so a shift of under 0.1 eV means little. Searching 61 defects again, with three times the random moves, found a lower state at 7 of their 183 stable charges (4%).", "notes": ["In our tests on a few gas molecules, this PAW file for Hf, with its frozen core, made Hf 4f shifts from the HfO₂ molecule's line about 0.3 eV (19%) larger than all-electron ΔSCF's in PySCF."], "lines": [{"line": "F 1s", "atom": "F1", "which": "the defect's own F", "neighbours_in_r²SCAN": "2 Hf at 2.11 to 2.25 Å, 1 Lu at 2.22 Å and 3 O at 2.50 to 2.74 Å", "Bader_charge_in_r²SCAN_e": -0.8, "against": "the line of F_O(+1) in the same crystal", "shift_eV": {"r²SCAN": -0.34, "HSE06": -0.35, "PBEsol": -0.31}, "agreement_between_methods": "The three methods agree on the sign. They span 0.04 eV, or 12% of their mean size.", "parts_in_r²SCAN_eV": {"initial_state": -0.39, "screening": 0.05}, "alignment_and_images_included_in_r²SCAN_eV": -0.26, "reference_sites_in_r²SCAN": [{"neighbours": "3 Hf at 2.15 to 2.28 Å and 6 O at 2.48 to 2.77 Å", "Bader_charge_e": -0.79}]}, {"line": "Lu 4d", "atom": "Lu2", "which": "the defect's own Lu", "neighbours_in_r²SCAN": "6 O at 2.13 to 2.31 Å and 1 F at 2.22 Å", "Bader_charge_in_r²SCAN_e": 2.22, "against": "the line of Lu_Hf(-1) in the same crystal", "shift_eV": {"r²SCAN": 0.54, "HSE06": 0.56, "PBEsol": 0.52}, "agreement_between_methods": "The three methods agree on the sign. They span 0.04 eV, or 7% of their mean size.", "parts_in_r²SCAN_eV": {"initial_state": 0.48, "screening": 0.06}, "alignment_and_images_included_in_r²SCAN_eV": 0.19, "reference_sites_in_r²SCAN": [{"neighbours": "7 O at 2.14 to 2.33 Å", "Bader_charge_e": 2.2}]}, {"line": "Hf 4f", "atom": "Hf3", "which": "the Hf whose bonds the defect changes most, or one of several such, which is on or near a site of its own, 2.1 Å from the nearest part of the defect", "neighbours_in_r²SCAN": "6 O at 2.03 to 2.22 Å and 1 F at 2.11 Å", "Bader_charge_in_r²SCAN_e": 2.66, "against": "the line of Hf in the perfect crystal", "shift_eV": {"r²SCAN": 0.28, "HSE06": 0.3, "PBEsol": 0.27}, "agreement_between_methods": "The three methods agree on the sign. They span 0.03 eV, or 11% of their mean size.", "parts_in_r²SCAN_eV": {"initial_state": 0.25, "screening": 0.03}, "alignment_and_images_included_in_r²SCAN_eV": -0.07, "reference_sites_in_r²SCAN": [{"neighbours": "7 O at 2.04 to 2.25 Å", "Bader_charge_e": 2.66}]}], "structure_in_r²SCAN": {"shape": "One F lies on a 3-fold site of O, with 2 Hf at 2.11 to 2.25 Å, 1 Lu at 2.22 Å and 3 O at 2.50 to 2.74 Å. One Lu lies on a 7-fold site of Hf, with 6 O at 2.13 to 2.31 Å and 1 F at 2.22 Å. Those two atoms are 2.22 Å apart. The site of O that holds F is of kind 2 of 2, which has 3 Hf at 2.04 to 2.14 Å in the perfect crystal.", "largest_force_eV_per_Å": 0.02, "triplet_above_the_closed_shell_at_this_structure_and_k_point_eV": 4.72, "nearest_and_most_shifted_atoms": {"columns": "atom, x, y and z (Å from the defect's middle), Bader charge (e), and initial-state shift (eV; F 1s, Hf 4f, Lu 4d and O 1s) from its own site in the perfect crystal, or for one of the defect's own atoms from its reference", "rows": ["F1 0.648 0.824 -0.367 -0.80 -0.39", "Lu2 -0.648 -0.824 0.367 +2.22 +0.48", "Hf3 2.429 1.928 -0.087 +2.66 +0.25", "O4 1.229 -1.805 0.624 -1.31 -0.28", "O5 -1.304 -2.281 -1.133 -1.36 -0.19", "O6 -1.737 -2.339 1.570 -1.36 -0.06", "O7 0.196 -0.027 2.275 -1.31 -0.24", "Hf8 -0.191 1.477 -2.347 +2.66 +0.23", "O9 -2.233 0.425 1.372 -1.37 -0.25", "O10 -1.677 0.353 -1.335 -1.37 -0.05", "O11 1.565 2.510 -1.963 -1.31 +0.05", "O12 1.135 3.329 0.622 -1.30 +0.09", "O13 1.004 -0.064 -2.951 -1.31 +0.08", "O14 2.963 0.419 1.307 -1.36 +0.07", "O15 3.374 0.329 -1.296 -1.36 +0.07", "O16 -1.209 2.969 -1.080 -1.36 +0.06", "O17 3.905 3.000 -1.072 -1.35 +0.22", "O18 -0.808 2.910 -3.701 -1.35 +0.20"]}, "references": {"F_O(+1)": "One F lies on a 3-fold site of O, with 3 Hf at 2.15 to 2.28 Å and 6 O at 2.48 to 2.77 Å. The site of O that holds F is of kind 2 of 2, which has 3 Hf at 2.04 to 2.14 Å in the perfect crystal.", "Lu_Hf(-1)": "One Lu lies on a 7-fold site of Hf, with 7 O at 2.14 to 2.33 Å."}, "primitive_cell_Å": ["5.1136 0.0000 -0.0068", "0.0000 5.1816 0.0000", "-0.8647 0.0000 5.2237"], "supercell_matrix": [[-1, 2, -1], [1, 2, 1], [2, -1, -1]], "nearest_image_Å": 12.4}, "run_times": ["r²SCAN relaxation in VASP, with core levels and a triplet's single point, 3 runs (144 atoms): 724 to 1,594 s each on 16 vCPUs (AMD EPYC).", "r²SCAN relaxation of the perfect cell in VASP, with core levels (144 atoms): 401 s on 16 vCPUs (AMD EPYC).", "r²SCAN single point in VASP, and its Bader charges in critic2, 4 runs (144 atoms): 366 to 600 s each on 16 vCPUs (AMD EPYC).", "r²SCAN single points without a core hole and with each, in VASP, from a semilocal warm-up, 5 runs (144 atoms): 450 to 2,210 s each on 16 vCPUs (AMD EPYC, Intel Xeon).", "HSE06 single point without a core hole, in VASP, from a semilocal warm-up, 4 runs (144 atoms): 1,410 to 1,808 s each on 16 vCPUs (AMD EPYC, Intel Xeon).", "HSE06 single point with a core hole, in VASP, from a semilocal warm-up, 8 runs (144 atoms): 1,078 to 2,141 s each on 16 vCPUs (AMD EPYC, Intel Xeon).", "PBEsol single points without a core hole and with each, in VASP, from a semilocal warm-up, 5 runs (144 atoms): 216 to 1,452 s each on 16 vCPUs (AMD EPYC, Intel Xeon).", "PBEsol single point without a core hole, in VASP, from a semilocal warm-up (144 atoms): 178 s on 16 vCPUs (AMD EPYC)."]}